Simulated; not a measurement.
{"formula": "C20H14Cl2N2", "space_group": "P-1", "property": "spin–orbit splittings at the band edges", "method": {"name": "r²SCAN with spin–orbit coupling", "program": "dft", "known_error": "In our tests on 11 semiconductors with no atom heavier than tellurium, r²SCAN's split-off energies were typically 5% under the measured ones (in Carrier and Wei, arXiv:cond-mat/0403409), while its gaps are usually too narrow, and its spin splittings have had only one test against measurement (Sakano et al., arXiv:1205.3005)."}, "notes": ["The bands, and so the gap, were made self-consistent with spin–orbit coupling, with no atom moved.", "The crystal has an inversion, which with time reversal keeps every level twofold, so no band's spins are split.", "Coordinates of k are in the reciprocal axes of the conventional cell.", "The remaining notes are on the crystal's structure and ground state.", "In a crystal of molecules, the gap in r²SCAN+rVV10 was typically 35 to 45% narrower than by G₀W₀ in our tests."], "values": {"r²SCAN_gap_without_the_coupling_eV": 3.78, "r²SCAN_gap_with_the_coupling_eV": 3.78, "valence_top_at": "zone-boundary point k = (0.5, 0, 0)", "conduction_bottom_at": "near k = (0.5, 0.08, −0.33)", "valence_spin_splitting_meV": 0, "valence_spin_splitting_coefficient_α_eV_Å": 0, "conduction_spin_splitting_meV": 0, "conduction_spin_splitting_coefficient_α_eV_Å": 0}, "structure": {"cell": {"a": 8.829, "b": 9.599, "c": 10.593, "alpha": 91.15, "beta": 97.53, "gamma": 116.18}, "sites": [["C", "2i", 0.0156, 0.1779, 0.3207], ["C", "2i", 0.078, 0.8805, 0.159], ["C", "2i", 0.0745, 1.0027, 0.2293], ["C", "2i", 0.079, 0.7369, 0.6466], ["C", "2i", 0.1142, 0.6374, 0.7268], ["C", "2i", 0.1252, 0.7464, 0.5247], ["C", "2i", 0.1931, 0.5505, 0.688], ["C", "2i", 0.2073, 0.0971, 0.3279], ["C", "2i", 0.2232, 0.8579, 0.1881], ["C", "2i", 0.203, 0.6595, 0.4844], ["C", "2i", 0.2091, 0.0094, 0.8573], ["C", "2i", 0.2362, 0.5614, 0.5658], ["C", "2i", 0.3249, 0.2033, 0.694], ["C", "2i", 0.3317, 0.1653, 0.8203], ["C", "2i", 0.3522, 0.0728, 0.3555], ["C", "2i", 0.3581, 0.953, 0.2841], ["C", "2i", 0.4185, 0.5843, 0.1212], ["C", "2i", 0.426, 0.5502, 0.2481], ["C", "2i", 0.4461, 0.3428, 0.6597], ["C", "2i", 0.4622, 0.2739, 0.9112], ["H", "2i", 0.0263, 0.1932, 0.9151], ["H", "2i", 0.0956, 0.821, 0.4609], ["H", "2i", 0.2163, 0.4724, 0.7512], ["H", "2i", 0.1873, 0.0197, 0.9554], ["H", "2i", 0.2328, 0.7648, 0.1356], ["H", "2i", 0.2246, 0.1224, 0.6209], ["H", "2i", 0.2352, 0.6666, 0.3888], ["H", "2i", 0.2646, 0.9277, 0.8554], ["H", "2i", 0.2906, 0.4886, 0.5332], ["H", "2i", 0.3202, 0.5029, 0.0475], ["H", "2i", 0.3326, 0.4404, 0.2746], ["H", "2i", 0.4562, 0.1446, 0.4302], ["H", "2i", 0.4383, 0.3659, 0.56], ["H", "2i", 0.4686, 0.9307, 0.3038], ["N", "2i", 0.0456, 0.9417, 0.7744], ["N", "2i", 0.1661, 0.2044, 0.3838], ["Cl", "2i", 0.0476, 0.6115, 0.8759], ["Cl", "2i", 0.4786, 0.2305, 0.0696]], "relaxed_in": "r²SCAN+rVV10", "starting_structure": "a measured one from the Crystallography Open Database"}, "ground_state": {"method": "r²SCAN+rVV10", "program": "dft", "energy_above_hull_meV_per_atom": 263, "magnetic_order": "none"}, "notes_on_the_results": {"notes": ["Without the coupling, neither edge is a threefold level that lies clear of the other bands, so no split-off energy is given.", "The remaining notes are on the crystal's structure and ground state.", "Its volume ends 7% smaller than in the measured structure from which it began. The calculation leaves out thermal and zero-point expansion."]}, "run_times": {"this_property": ["r²SCAN single point, 2 runs (76 atoms): 23 s (18 k-points) and 28 s (60 k-points) on 16 vCPUs (Intel Xeon).", "r²SCAN single point with band energies, 3 runs (76 atoms, 18 k-points): from 24 s (bands at 15 k-points) to 69 s (bands at 38 k-points) on 16 vCPUs (Intel Xeon), summing to 2.5 min.", "r²SCAN+SOC single point with band energies (76 atoms, 18 k-points, with a search for the band edges over many further k-points): 57 s on 16 vCPUs (Intel Xeon).", "Together these used 69 vCPU-minutes."]}}